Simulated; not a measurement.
{"material": "amorphous SiO₂/largely crystalline HfO₂ with an oxide layer of 75% Mo and 25% Te", "family": "dipole layers between amorphous silica and largely crystalline hafnia", "design": {"dopant": "Te", "codopant": "Mo", "share": 75}, "added_cations_1e14_per_cm2": {"Mo": 5.44, "Te": 1.81}, "method": "Learned potentials made this structure. NEP89 quenched the two films, and PET-MAD relaxed them, and then, with every mass set to 25 u, melted the middle of the stack at 5000 K, held it at 3200 K for 4.5 ps, cooled it to 1400 K in 9 ps and then to 100 K, and relaxed it. r²SCAN at 500 eV (PAW, Γ point, dipole correction) then relaxed it for up to 12 steps, towards 0.12 eV/Å. Atoms tagged 0 stayed where the potentials put them, and those tagged 2 moved as one body. The undoped stacks' and crystalline oxides' values were calculated beforehand in the DFT code, with the same PAW files. A threshold shift is the vacuum step of a blank, which is the same stack with a layer of HfO₂, less this stack's.", "check_against_measurements": "This method missed its check: for six elements, differences between mean shifts were 0.32 V off, where 0.25 was allowed and predicting no change gives 0.44. That supports a large change's direction, and not its size. The other quantities are unchecked. No measured shift was compared for Mo. No measured shift was compared for Te.", "limits": "There is no silicon channel, gate metal or fixed charge, and the layer was put at the interface by hand. The potentials have no explicit long-range electrostatics. PET-MAD's energies favour large dipoles more than r²SCAN's do, so it probably exaggerates differences between layers. The slab's free faces can set its gap. The melt's height is fixed by an assumed volume for each oxide, which the added thickness mostly repeats.", "note": "This is one small glass. Its step scatters from glass to glass by 0.6 to 1.2 V, depending on the layer, so only the mean of many is a prediction. A state's shares are as the DFT code divides it among the atoms, and another division would give other shares.", "zero_of_the_shifts": "The blank only adds HfO₂ to HfO₂, which should shift nothing, yet its vacuum step lies 0.26 ± 0.05 V from that of the stack with no layer, for an unknown cause. So the zero of these shifts is unsure by about that much, and those from the blank were mostly more negative than the measured ones.", "threshold_shift_of_all_cells_V": {"mean": -0.479, "standard_error": 0.072, "cells": 123, "mean_from_the_stack_with_no_layer": -0.195}, "r2SCAN": {"vacuum_step_hafnia_less_silica_eV": -0.876, "slab_gap_eV": 2.597, "highest_filled_state_shares": {"Si": 0.0, "O": 0.8, "Hf": 0.04, "Mo": 0.01, "Te": 0.16}, "lowest_empty_state_shares": {"Si": 0.0, "O": 0.37, "Hf": 0.03, "Mo": 0.58, "Te": 0.01}, "threshold_shift_V": -0.668, "largest_force_left_eV_per_angstrom": 0.108, "dopants": {"Mo": {"effective_coordination_number": 3.85, "oxygen_bond_angstrom": 1.781, "share_of_its_oxygens_on_Si": 0.17, "share_of_its_oxygens_on_Hf": 0.42}, "Te": {"effective_coordination_number": 3.27, "oxygen_bond_angstrom": 1.906, "share_of_its_oxygens_on_Si": 0.0, "share_of_its_oxygens_on_Hf": 0.67}}, "Si_O_Si_bridges": 46, "oxygens_on_one_Si": 4, "O_O_bonds": 0}, "structure_from_the_learned_potentials": {"cell_angstrom": [10.5, 10.5, 31.0], "elements": "Si O Si Si Si O O O O Si O O Si O O O O O Si O O Si O O Si Si O Si O Si O O O O Si O O Si O Si O O O Si Si O Si Si Si O Si O O O Si O O O O O O O O Si O O O O O Si O O Hf O Hf O O O O O O Hf O O O Hf Hf O Hf O O Hf Hf Hf O O Hf O Hf O O Hf Hf Hf O Hf O O O Hf O O Hf Hf Hf O O O O O O Hf O O Hf O O O O O O O O O O Hf O O Hf Hf O O O O Mo Te O O O O O O O O O O Mo O O O Te Mo O Mo O O O O Mo O O Mo O O", "tags": "000010011100010000011100110110011101101110000110110000111001101111001000221212122212212122222111211121122122221122122121122111222221111112111111111111111111111111111111111111", "positions_angstrom": [[8.664, 9.329, 6.453], [10.185, 8.838, 6.392], [7.684, 6.596, 6.306], [7.259, 2.282, 8.732], [7.744, 8.792, 11.857], [2.057, 10.131, 6.374], [5.978, 1.662, 7.939], [2.365, 5.986, 11.483], [4.417, 7.486, 12.092], [2.778, 2.365, 9.3], [9.453, 3.037, 5.46], [3.985, 9.291, 7.85], [4.941, 5.082, 6.48], [10.06, 10.064, 9.767], [10.035, 4.465, 7.709], [1.264, 8.725, 8.438], [8.048, 9.364, 7.974], [1.68, 3.224, 8.506], [7.469, 8.053, 8.773], [3.713, 9.956, 12.789], [3.541, 7.326, 9.62], [2.079, 9.932, 12.736], [6.226, 5.941, 5.963], [8.746, 0.332, 5.843], [5.212, 4.352, 9.411], [3.809, 6.481, 10.975], [8.416, 2.32, 7.617], [9.132, 0.588, 10.639], [4.154, 3.155, 9.51], [5.539, 1.998, 6.393], [4.389, 0.881, 6.122], [0.016, 6.037, 12.619], [0.243, 7.492, 10.479], [7.864, 1.291, 9.889], [3.386, 0.126, 7.164], [2.234, 2.002, 10.758], [0.422, 4.942, 10.136], [2.026, 5.938, 6.327], [8.62, 10.154, 11.871], [4.782, 9.08, 11.971], [6.713, 3.688, 9.379], [6.88, 1.986, 5.47], [7.811, 8.13, 5.705], [4.512, 8.522, 9.151], [0.859, 4.606, 8.623], [0.958, 3.484, 12.557], [1.041, 2.039, 11.833], [1.22, 8.806, 6.817], [0.775, 6.131, 11.178], [4.909, 5.314, 10.697], [9.922, 4.499, 6.08], [8.8, 5.603, 5.684], [1.813, 5.718, 7.928], [5.887, 7.891, 8.632], [9.34, 6.737, 13.601], [1.415, 0.889, 12.907], [6.304, 9.226, 12.458], [4.932, 5.23, 8.083], [3.539, 5.602, 5.861], [1.71, 9.406, 11.203], [10.116, 1.767, 11.117], [0.9, 5.006, 5.564], [4.738, 9.516, 10.404], [0.729, 8.953, 9.956], [7.756, 8.199, 10.34], [8.27, 7.547, 12.721], [4.967, 3.49, 6.169], [1.839, 7.519, 6.074], [4.774, 5.048, 17.914], [8.409, 1.913, 6.046], [7.998, 6.759, 7.921], [3.024, 1.074, 8.407], [6.239, 5.246, 24.014], [7.351, 3.496, 23.724], [4.439, 0.155, 21.488], [10.072, 10.493, 23.526], [7.333, 4.32, 18.271], [7.681, 1.747, 25.538], [5.589, 1.592, 18.094], [4.872, 1.743, 25.49], [10.071, 3.489, 23.522], [3.575, 10.493, 25.113], [5.786, 10.423, 19.92], [2.103, 10.492, 23.721], [7.352, 10.498, 23.725], [1.899, 5.2, 19.914], [0.987, 1.743, 24.003], [5.93, 1.679, 21.821], [0.989, 8.743, 24.006], [2.431, 8.744, 25.536], [2.43, 1.746, 25.529], [8.827, 3.493, 25.111], [0.989, 5.242, 24.004], [9.984, 3.579, 21.398], [8.204, 3.046, 16.066], [8.142, 0.302, 20.764], [6.24, 8.747, 24.012], [1.757, 6.67, 15.306], [10.004, 6.892, 21.395], [0.357, 10.099, 19.53], [4.823, 10.496, 23.53], [4.623, 7.018, 21.362], [4.99, 7.03, 17.917], [8.826, 10.495, 25.113], [7.683, 5.244, 25.54], [4.357, 3.449, 21.399], [10.125, 1.744, 25.483], [4.873, 5.245, 25.489], [2.101, 6.993, 23.722], [6.237, 1.746, 24.014], [0.812, 8.802, 21.795], [1.988, 8.737, 16.998], [3.575, 6.992, 25.114], [3.573, 3.493, 25.113], [9.973, 10.391, 21.42], [10.07, 6.992, 23.522], [4.873, 8.743, 25.486], [5.951, 5.331, 21.867], [2.43, 5.243, 25.535], [3.42, 5.377, 21.409], [3.532, 7.307, 19.422], [8.829, 6.994, 25.114], [7.683, 8.75, 25.54], [8.216, 3.143, 20.599], [6.944, 1.754, 19.791], [0.356, 4.024, 19.748], [4.822, 6.994, 23.53], [10.125, 5.241, 25.479], [4.822, 3.493, 23.531], [2.102, 3.495, 23.718], [10.125, 8.738, 25.482], [6.132, 7.023, 19.839], [3.41, 8.782, 21.501], [5.956, 8.692, 21.915], [0.27, 1.706, 21.784], [7.183, 8.979, 20.336], [3.501, 4.233, 15.548], [7.351, 6.997, 23.73], [2.06, 8.736, 19.99], [7.226, 4.985, 20.306], [2.1, 5.164, 17.875], [6.219, 4.866, 15.324], [3.25, 10.401, 19.41], [0.786, 5.263, 21.911], [7.654, 4.554, 16.545], [4.523, 5.567, 14.768], [8.718, 5.348, 21.644], [10.234, 7.759, 17.223], [6.973, 6.852, 17.178], [5.803, 3.488, 20.043], [8.786, 8.497, 21.426], [4.41, 6.986, 15.969], [3.339, 1.736, 21.64], [10.193, 10.323, 16.547], [9.095, 5.609, 16.715], [8.581, 1.374, 18.45], [10.095, 3.866, 13.845], [0.394, 3.7, 15.311], [8.8, 6.454, 19.43], [8.076, 8.87, 18.464], [3.357, 3.795, 17.61], [4.441, 0.196, 17.985], [8.775, 5.286, 14.112], [1.074, 8.169, 15.625], [5.16, 9.093, 17.615], [0.86, 1.935, 17.857], [3.172, 3.575, 19.663], [0.912, 7.053, 19.902], [8.668, 7.275, 17.83], [3.487, 0.628, 16.67], [1.602, 9.071, 14.023], [10.21, 0.704, 18.021], [9.838, 7.735, 14.728], [9.127, 2.505, 13.634]]}, "structure_after_r2SCAN": {"cell_angstrom": [10.5, 10.5, 31.0], "elements": "Si O Si Si Si O O O O Si O O Si O O O O O Si O O Si O O Si Si O Si O Si O O O O Si O O Si O Si O O O Si Si O Si Si Si O Si O O O Si O O O O O O O O Si O O O O O Si O O Hf O Hf O O O O O O Hf O O O Hf Hf O Hf O O Hf Hf Hf O O Hf O Hf O O Hf Hf Hf O Hf O O O Hf O O Hf Hf Hf O O O O O O Hf O O Hf O O O O O O O O O O Hf O O Hf Hf O O O O Mo Te O O O O O O O O O O Mo O O O Te Mo O Mo O O O O Mo O O Mo O O", "tags": "000010011100010000011100110110011101101110000110110000111001101111001000221212122212212122222111211121122122221122122121122111222221111112111111111111111111111111111111111111", "positions_angstrom": [[8.664, 9.329, 6.453], [10.185, 8.838, 6.392], [7.684, 6.596, 6.306], [7.259, 2.282, 8.732], [7.743, 8.803, 11.848], [2.057, 10.131, 6.374], [5.978, 1.662, 7.939], [2.366, 5.998, 11.492], [4.433, 7.483, 12.076], [2.785, 2.365, 9.297], [9.453, 3.037, 5.46], [3.985, 9.291, 7.85], [4.941, 5.082, 6.48], [10.051, 10.042, 9.746], [10.035, 4.465, 7.709], [1.264, 8.725, 8.438], [8.048, 9.364, 7.974], [1.68, 3.224, 8.506], [7.469, 8.053, 8.773], [3.698, 9.924, 12.807], [3.533, 7.329, 9.614], [2.063, 9.904, 12.765], [6.226, 5.941, 5.963], [8.746, 0.332, 5.843], [5.215, 4.35, 9.406], [3.809, 6.484, 10.965], [8.416, 2.32, 7.617], [9.147, 0.583, 10.623], [4.161, 3.152, 9.492], [5.539, 1.998, 6.393], [4.389, 0.881, 6.122], [-0.007, 5.994, 12.594], [0.246, 7.483, 10.476], [7.875, 1.299, 9.889], [3.386, 0.126, 7.164], [2.283, 1.967, 10.759], [0.426, 4.94, 10.133], [2.026, 5.938, 6.327], [8.633, 10.153, 11.86], [4.781, 9.083, 11.974], [6.718, 3.694, 9.371], [6.88, 1.986, 5.47], [7.811, 8.13, 5.705], [4.512, 8.522, 9.151], [0.859, 4.606, 8.623], [0.989, 3.468, 12.505], [1.078, 2.006, 11.818], [1.22, 8.806, 6.817], [0.779, 6.127, 11.171], [4.902, 5.312, 10.688], [9.922, 4.499, 6.08], [8.8, 5.603, 5.684], [1.813, 5.718, 7.928], [5.887, 7.891, 8.632], [9.288, 6.674, 13.544], [1.416, 0.872, 12.917], [6.304, 9.243, 12.448], [4.932, 5.23, 8.083], [3.539, 5.602, 5.861], [1.691, 9.395, 11.221], [10.173, 1.739, 11.06], [0.9, 5.006, 5.564], [4.725, 9.516, 10.405], [0.727, 8.948, 9.959], [7.758, 8.212, 10.332], [8.246, 7.526, 12.68], [4.967, 3.49, 6.169], [1.839, 7.519, 6.074], [4.602, 4.813, 17.547], [8.409, 1.913, 6.046], [7.998, 6.759, 7.921], [3.024, 1.074, 8.407], [5.974, 4.991, 23.672], [7.086, 3.242, 23.382], [4.204, -0.105, 21.124], [9.807, 10.239, 23.184], [7.177, 4.081, 17.954], [7.416, 1.492, 25.196], [5.418, 1.348, 17.743], [4.608, 1.489, 25.148], [9.806, 3.234, 23.18], [3.31, 10.239, 24.771], [5.587, 10.175, 19.574], [1.838, 10.238, 23.379], [7.088, 10.244, 23.382], [1.687, 4.915, 19.562], [0.722, 1.488, 23.661], [5.702, 1.43, 21.472], [0.724, 8.489, 23.664], [2.166, 8.49, 25.194], [2.165, 1.491, 25.187], [8.562, 3.239, 24.769], [0.724, 4.988, 23.662], [9.773, 3.317, 21.064], [8.158, 2.865, 15.793], [7.946, 0.051, 20.416], [5.975, 8.493, 23.67], [1.656, 6.652, 15.282], [9.816, 6.657, 21.063], [0.139, 9.885, 19.169], [4.558, 10.242, 23.188], [4.387, 6.777, 20.994], [4.88, 6.787, 17.565], [8.561, 10.241, 24.771], [7.418, 4.99, 25.198], [4.161, 3.191, 21.046], [9.86, 1.49, 25.14], [4.608, 4.99, 25.147], [1.836, 6.739, 23.38], [5.972, 1.492, 23.671], [0.571, 8.537, 21.444], [1.846, 8.584, 17.128], [3.31, 6.738, 24.772], [3.308, 3.239, 24.771], [9.771, 10.12, 21.089], [9.805, 6.738, 23.18], [4.608, 8.488, 25.144], [5.718, 5.074, 21.528], [2.165, 4.989, 25.193], [3.204, 5.121, 21.044], [3.389, 7.048, 19.03], [8.564, 6.739, 24.772], [7.418, 8.495, 25.198], [8.023, 2.884, 20.246], [6.754, 1.501, 19.45], [0.171, 3.713, 19.412], [4.557, 6.739, 23.187], [9.86, 4.987, 25.137], [4.557, 3.239, 23.189], [1.837, 3.241, 23.376], [9.86, 8.484, 25.14], [5.95, 6.762, 19.502], [3.174, 8.532, 21.066], [5.713, 8.441, 21.565], [0.048, 1.444, 21.464], [6.973, 8.732, 20.014], [3.347, 4.083, 15.172], [7.086, 6.742, 23.388], [1.875, 8.468, 19.47], [7.026, 4.736, 20.01], [1.921, 4.905, 17.52], [6.112, 4.543, 15.046], [3.083, 10.219, 19.045], [0.567, 5.006, 21.56], [7.578, 4.363, 16.265], [4.489, 5.314, 14.419], [8.512, 5.085, 21.331], [10.154, 7.584, 17.14], [6.873, 6.579, 16.832], [5.618, 3.235, 19.698], [8.565, 8.246, 21.097], [4.377, 6.763, 15.573], [3.127, 1.494, 21.278], [10.116, 10.021, 16.19], [9.047, 5.394, 16.556], [8.389, 1.098, 18.05], [10.073, 3.816, 13.737], [0.323, 3.561, 15.211], [8.608, 6.228, 19.171], [7.871, 8.625, 18.14], [3.196, 3.571, 17.253], [4.279, -0.051, 17.628], [8.704, 5.22, 14.011], [0.96, 8.129, 15.629], [5.005, 8.84, 17.282], [0.638, 1.696, 17.5], [3.008, 3.321, 19.272], [0.747, 6.782, 19.574], [8.544, 7.038, 17.57], [3.354, 0.345, 16.276], [1.567, 9.038, 14.043], [10.024, 0.445, 17.663], [9.782, 7.654, 14.688], [9.122, 2.467, 13.428]]}, "run_times": ["melt and quench of 2 cells with the learned potential PET-MAD, 64 runs (174 atoms): 2,649 to 7,517 s each on 4 vCPUs (AMD EPYC, Intel Xeon).", "r²SCAN relaxation, 128 runs (174 atoms): 119 to 996 s each on 16 vCPUs (AMD EPYC, Intel Xeon).", "HSE06 single point, 4 runs (174 atoms): 611 to 1,104 s each on 16 vCPUs (AMD EPYC, Intel Xeon)."]}